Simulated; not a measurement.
{"formula": "Zr2NiCu3Al2", "space_group": "P3m1", "property": "plasma frequency and Fermi velocity", "method": {"name": "r²SCAN", "program": "The DFT code and BoltzTraP2 26.3.1", "known_error": "In our tests on 28 metals, its plasma frequencies missed the measured ones by 13% in the median and were mostly too high, most of all in the magnets Fe and FeSn, at 1.7 and 2.6 times the measured."}, "notes": ["BoltzTraP2 interpolated the bands from 202 irreducible k-points. The sums over the Fermi surface are at 300 K, without spin–orbit coupling. The plasma frequency is Drude's, unscreened. All electrons are taken to have one mean free path λ, which isn't calculated. Correlations that make electrons heavier are left out."], "values": {"plasma_frequency_eV": 2.97, "rms_fermi_velocity_1e5_m_per_s": 3.84, "resistivity_times_mean_free_path_1e-16_ohm_m2": 23.0, "lowest_plasma_frequency_eV": 1.78, "highest_plasma_frequency_eV": 3.42, "resistivity_times_mean_free_path_along_best_axis_1e-16_ohm_m2": 18.1, "resistivity_times_mean_free_path_along_worst_axis_1e-16_ohm_m2": 50.3}, "structure": {"cell": {"a": 4.178, "c": 7.971}, "sites": [["Zr", "1a", 0, 0, 0], ["Zr", "1b", "1/3", "2/3", 0.4932], ["Ni", "1a", 0, 0, 0.3262], ["Cu", "1a", 0, 0, 0.6588], ["Cu", "1b", "1/3", "2/3", 0.1619], ["Cu", "1b", "1/3", "2/3", 0.8357], ["Al", "1c", "2/3", "1/3", 0.2558], ["Al", "1c", "2/3", "1/3", 0.7521]], "relaxed_in": "r²SCAN", "starting_structure": "a calculated one from the Open Quantum Materials Database"}, "ground_state": {"method": "r²SCAN", "program": "dft", "energy_above_hull_meV_per_atom": 14, "magnetic_order": "none"}, "notes_on_the_results": {"notes": ["The plasma frequency is 3.42 eV in the ab plane and 1.78 along c, with a root mean square of 2.97. On their own k-mesh, these sums have 0.35 states per eV and atom at the Fermi level.", "The resistivity times λ is 18.1 × 10⁻¹⁶ Ω m² in the ab plane and 50.3 along c, with a harmonic mean of 23.0."]}, "run_times": {"this_property": ["r²SCAN single point with band energies (8 atoms, 450 k-points, bands at 84 k-points): 18 s on 4 vCPUs (AMD EPYC).", "r²SCAN single point with band energies, 2 runs (8 atoms, 450 k-points): 11 s (bands at 202 k-points) and 15 s (bands at 320 k-points) on 16 vCPUs (AMD EPYC).", "BoltzTraP2, band interpolation and Boltzmann transport, 2 runs (8 atoms, 6 bands): 3 s (84 irreducible k-points) and 3 s (202 irreducible k-points) on 4 vCPUs (AMD EPYC).", "Together these used 8.5 vCPU-minutes."]}}